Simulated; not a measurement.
{"formula": "YAgTeS", "space_group": "R-3m", "property": "phonon spectrum", "method": {"name": "harmonic phonons by finite displacements in r²SCAN+rVV10", "program": "The DFT code for the forces and phonopy 4.13 for the interpolation, with our own scripts for the force constants and sums", "known_error": "In our tests of r²SCAN on insulators without moments, the highest optical frequency at Γ, without any longitudinal shift, was typically 1.3% from the measured one (91 crystals) and the entropy at 298 K 1.2% (62), with nine in ten within about 6 and 4%, but one soft polar mode was 30% too low."}, "notes": ["The force constants are from frozen waves at 4 distinct wavevectors, on a superlattice that is at least 8 Å across.", "The LO–TO splitting is from Born charges and ε∞ found by perturbation theory with r²SCAN.", "The optical frequencies at Γ are without the shift of the longitudinal modes.", "On a superlattice under 10 Å across the displacements may be off by 5% or more, since it has few of the long waves on which they rest.", "The sums over the modes are given whether or not the crystal survives to each temperature, and leave out anharmonicity and thermal expansion.", "An instability between the calculated wavevectors could be missed, as could a weak one to a uniform strain.", "The Debye temperature is that of a Debye spectrum with the same mean frequency, and can lie far from the usual one, which rests on the sound waves.", "The dispersion's lines are in the reciprocal axes of the conventional cell, and run from Γ up to the wave that doubles the primitive cell. A point with * is interpolated, which is least sure for the lowest branches, and can make a real mode imaginary. At ζ = 0 the longitudinal modes have their shift for that direction. On a superlattice under 10 Å across, a low mode with * can be off by half or more, as one was in our test of HfVGe.", "Wavevectors q are in the reciprocal axes of the conventional cell.", "The values leave out spin–orbit coupling.", "The remaining notes are on the crystal's structure and ground state.", "r²SCAN+rVV10 puts Cu's and Ag's filled d levels too high, so such a compound's gap is typically 0.6 to 1.1 eV too narrow, and can close.", "With spin–orbit coupling a gap in r²SCAN+rVV10 is usually too narrow, so it needn't be nearer the real one than the gap without."], "values": {"has_imaginary_modes": false, "highest_frequency_cm-1": 314, "optical_frequencies_at_gamma_cm-1": [47, 47, 59, 59, 82, 86, 86, 90, 90, 97, 106, 106, 125, 133, 174, 254, 257, 262, 262, 285, 285], "highest_longitudinal_frequency_at_gamma_cm-1": 308, "frequencies_at_zone_boundary_cm-1": {"q = (0, 0, 3/2)": [26, 26, 33, 33, 51, 64, 70, 70, 73, 73, 89, 100, 100, 102, 102, 130, 153, 173, 257, 263, 263, 285, 285, 296], "q = (0, 1/2, 1)": [31, 48, 49, 60, 62, 64, 65, 91, 91, 94, 101, 112, 118, 124, 132, 135, 168, 185, 216, 220, 247, 293, 293, 304], "q = (1/2, 0, 1/2)": [33, 42, 47, 60, 62, 66, 69, 89, 89, 92, 103, 110, 122, 126, 132, 134, 168, 183, 216, 220, 247, 293, 293, 306]}, "dispersion_cm-1": {"(ζ, 0, 0)": {"ζ = 0": [0, 0, 0, 47, 47, 59, 59, 82, 85, 90, 90, 97, 106, 106, 106, 125, 133, 174, 254, 257, 262, 285, 285, 308], "ζ = 3/8*": [34, 42, 49, 56, 63, 64, 66, 83, 87, 103, 103, 108, 115, 123, 133, 135, 159, 173, 222, 223, 249, 292, 293, 309], "ζ = 3/4*": [32, 41, 48, 50, 56, 62, 63, 85, 87, 96, 98, 107, 108, 111, 129, 137, 147, 158, 229, 235, 255, 289, 296, 311], "ζ = 9/8*": [28, 28, 38, 42, 51, 67, 69, 73, 75, 85, 94, 100, 103, 106, 117, 129, 147, 162, 244, 254, 261, 286, 291, 307], "ζ = 3/2": [31, 48, 49, 60, 62, 64, 65, 91, 91, 94, 101, 112, 118, 124, 132, 135, 168, 185, 216, 220, 247, 293, 293, 304]}, "(ζ, ζ, 0)": {"ζ = 0": [0, 0, 0, 47, 47, 59, 59, 82, 85, 90, 90, 97, 106, 106, 106, 125, 133, 174, 254, 257, 262, 285, 285, 308], "ζ = 1/6*": [37, 46, 50, 51, 56, 66, 67, 77, 94, 96, 99, 109, 114, 122, 134, 138, 145, 153, 225, 231, 255, 288, 297, 311], "ζ = 1/4*": [40, 48, 57, 58, 60, 64, 78, 84, 95, 103, 106, 118, 118, 130, 134, 134, 155, 166, 216, 219, 256, 289, 293, 305], "ζ = 1/3*": [42, 52, 52, 60, 63, 63, 83, 90, 96, 110, 111, 113, 122, 133, 136, 138, 160, 160, 213, 214, 259, 288, 289, 304], "ζ = 1/2": [31, 48, 49, 60, 62, 64, 65, 91, 91, 94, 101, 112, 118, 124, 132, 135, 168, 185, 216, 220, 247, 293, 293, 304]}, "(0, 0, ζ)": {"ζ = 0": [0, 0, 0, 47, 47, 59, 59, 82, 85, 85, 90, 90, 97, 106, 106, 125, 151, 174, 257, 262, 262, 285, 285, 296], "ζ = 3/8*": [8, 8, 15, 45, 45, 60, 60, 82, 83, 83, 92, 92, 95, 106, 106, 126, 152, 174, 257, 263, 263, 285, 285, 296], "ζ = 3/4*": [15, 15, 29, 41, 41, 64, 64, 78, 80, 80, 91, 95, 95, 105, 105, 128, 152, 173, 257, 263, 263, 285, 285, 296], "ζ = 9/8*": [22, 22, 36, 36, 43, 67, 67, 71, 76, 76, 89, 98, 98, 103, 103, 129, 152, 173, 257, 263, 263, 285, 285, 296], "ζ = 3/2": [26, 26, 33, 33, 51, 64, 70, 70, 73, 73, 89, 100, 100, 102, 102, 130, 153, 173, 257, 263, 263, 285, 285, 296]}}, "density_of_states": {"bin_width_cm-1": 20, "percent_of_modes": [0, 5, 14, 11, 12, 13, 12, 4, 4, 0, 3, 5, 5, 0, 8, 4]}, "mean_frequency_cm-1": 136, "mean_frequency_by_element_cm-1": {"Ag": 71, "Y": 134, "Te": 98, "S": 242}, "debye_temperature_of_the_mean_frequency_K": 262, "widest_gap_cm-1": 27, "branch_groups": [{"branches": 18, "range_cm-1": [0, 185], "kinetic_energy_percent": {"Ag": 33, "Te": 33, "Y": 29}}, {"branches": 6, "range_cm-1": [212, 314], "kinetic_energy_percent": {"S": 86, "Y": 14}}], "zero_point_energy_meV_per_atom": 25.4, "vibrational_free_energy_meV_per_atom": {"50 K": 24, "100 K": 18, "200 K": -8, "298 K": -45, "600 K": -202, "1000 K": -470}, "vibrational_entropy_J_per_K_mol_atoms": {"50 K": 7.1, "100 K": 17.3, "200 K": 31.5, "298 K": 40.8, "600 K": 57.8, "1000 K": 70.4}, "isochoric_heat_capacity_J_per_K_mol_atoms": {"50 K": 11.0, "100 K": 18.0, "200 K": 22.5, "298 K": 23.8, "600 K": 24.6, "1000 K": 24.8}, "isochoric_specific_heat_at_298_K_J_per_g_K": 0.267, "mean_on_site_force_constant_N_per_m": {"Ag": 38, "Y": 115, "Te": 82, "S": 120}, "rms_displacement_along_one_axis_at_298_K_Å": {"Ag": 0.147, "Y": 0.1, "Te": 0.107, "S": 0.098}, "rms_displacement_along_one_axis_at_0_K_Å": {"Ag": 0.051, "Y": 0.042, "Te": 0.04, "S": 0.051}, "rms_displacement_by_axis_at_298_K_Å": {"Ag": {"c": 0.129, "perpendicular to c": 0.155}, "Y": {"c": 0.1, "perpendicular to c": 0.1}, "Te": {"c": 0.093, "perpendicular to c": 0.113}, "S": {"c": 0.094, "perpendicular to c": 0.1}}}, "structure": {"cell": {"a": 4.49, "c": 34.896}, "sites": [["Ag", "6c", 0, 0, 0.1886], ["Y", "6c", 0, 0, 0.3836], ["Te", "6c", 0, 0, 0.1076], ["S", "6c", 0, 0, 0.3039]], "relaxed_in": "r²SCAN+rVV10", "starting_structure": "a calculated one from the Alexandria database"}, "ground_state": {"method": "r²SCAN+rVV10", "program": "dft", "energy_above_hull_meV_per_atom": 28, "magnetic_order": "none"}, "notes_on_the_results": {"notes": ["The zone's boundary is listed only where a wave doubles the cell. The softest mode there has 36% of its kinetic energy on Y, 34% on Te, 17% on Ag and 12% on S, and moves the atoms mostly perpendicular to c."]}, "run_times": {"this_property": ["r²SCAN+rVV10 single point, 9 runs (8 atoms, 128 k-points): 11 to 36 s each on 4 vCPUs (AMD EPYC), summing to 4.0 min.", "r²SCAN+rVV10 single point, 20 runs (16 atoms, 64 k-points): 13 to 21 s each on 16 vCPUs (AMD EPYC), summing to 5.4 min.", "r²SCAN DFPT permittivity and Born charges with their ground state (8 atoms, 100 k-points, further k-points of its own for the field's response): 24 s on 16 vCPUs (AMD EPYC).", "phonopy, phonon spectrum and thermal properties from given force constants (8 atoms): 2 s on 4 vCPUs (AMD EPYC).", "phonopy, phonon density of states from given force constants (8 atoms): 2 s on 4 vCPUs (AMD EPYC).", "phonopy, phonon dispersion from given force constants (8 atoms): 2 s on 4 vCPUs (AMD EPYC).", "Together these used 1.8 vCPU-hours."]}}